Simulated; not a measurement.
{"material": "amorphous SiO₂/largely crystalline HfO₂ with an oxide layer of 75% P and 25% Ba", "family": "dipole layers between amorphous silica and largely crystalline hafnia", "design": {"dopant": "P", "codopant": "Ba", "share": 25}, "added_cations_1e14_per_cm2": {"Ba": 1.81, "P": 5.44}, "method": "Learned potentials made this structure. NEP89 quenched the two films, and PET-MAD relaxed them, and then, with every mass set to 25 u, melted the middle of the stack at 5000 K, held it at 3200 K for 4.5 ps, cooled it to 1400 K in 9 ps and then to 100 K, and relaxed it. r²SCAN at 500 eV (PAW, Γ point, dipole correction) then relaxed it for up to 12 steps, towards 0.12 eV/Å. Atoms tagged 0 stayed where the potentials put them, and those tagged 2 moved as one body. The undoped stacks' and crystalline oxides' values were calculated beforehand in the DFT code, with the same PAW files. A threshold shift is the vacuum step of a blank, which is the same stack with a layer of HfO₂, less this stack's. In trials with P alone, no chain of bonds joined the silica to the hafnia in 3 of 16 cells. The shift of such a cell is that of two separate faces with the oxide between them, and not of a bonded gate stack.", "check_against_measurements": "This method missed its check: for six elements, differences between mean shifts were 0.32 V off, where 0.25 was allowed and predicting no change gives 0.44. That supports a large change's direction, and not its size. The other quantities are unchecked. No measured shift was compared for Ba. No measured shift was compared for P.", "limits": "There is no silicon channel, gate metal or fixed charge, and the layer was put at the interface by hand. The potentials have no explicit long-range electrostatics. PET-MAD's energies favour large dipoles more than r²SCAN's do, so it probably exaggerates differences between layers. The slab's free faces can set its gap. The melt's height is fixed by an assumed volume for each oxide, which the added thickness mostly repeats.", "note": "This is one small glass. Its step scatters from glass to glass by 0.6 to 1.2 V, depending on the layer, so only the mean of many is a prediction. A state's shares are as the DFT code divides it among the atoms, and another division would give other shares.", "zero_of_the_shifts": "The blank only adds HfO₂ to HfO₂, which should shift nothing, yet its vacuum step lies 0.26 ± 0.05 V from that of the stack with no layer, for an unknown cause. So the zero of these shifts is unsure by about that much, and those from the blank were mostly more negative than the measured ones.", "threshold_shift_of_all_cells_V": {"mean": -0.817, "standard_error": 0.097, "cells": 127, "mean_from_the_stack_with_no_layer": -0.553}, "r2SCAN": {"vacuum_step_hafnia_less_silica_eV": -0.47, "slab_gap_eV": 4.348, "highest_filled_state_shares": {"O": 0.94, "Si": 0.0, "Hf": 0.05, "P": 0.0, "Ba": 0.0}, "lowest_empty_state_shares": {"O": 0.39, "Si": 0.0, "Hf": 0.61, "P": 0.0, "Ba": 0.0}, "threshold_shift_V": -1.426, "largest_force_left_eV_per_angstrom": 0.07, "dopants": {"Ba": {"effective_coordination_number": 6.76, "oxygen_bond_angstrom": 2.76, "share_of_its_oxygens_on_Si": 0.21, "share_of_its_oxygens_on_Hf": 0.43}, "P": {"effective_coordination_number": 3.89, "oxygen_bond_angstrom": 1.537, "share_of_its_oxygens_on_Si": 0.13, "share_of_its_oxygens_on_Hf": 0.61}}, "Si_O_Si_bridges": 46, "oxygens_on_one_Si": 4, "O_O_bonds": 0}, "structure_from_the_learned_potentials": {"cell_angstrom": [10.5, 10.5, 30.0], "elements": "O O O O Si Si O Si Si Si Si O O Si O O O O Si O O O Si O O O Si Si O Si Si Si Si O O O O Si O O O Si O Si O O O O Si O O O O O O Si Si O Si O O O O O Si O O O O Si O O Hf O O O O O O O O O O O O O O Hf O Hf O Hf O O Hf O O O O O Hf Hf O Hf O O O O O Hf O Hf Hf Hf O Hf O Hf O Hf O O O O O O Hf Hf Hf O Hf O O O Hf Hf Hf O O O O Hf Hf O O P O P P O P O P O O P O O O O O Ba O O Ba O O O O", "tags": "1110011010111111010010010010010001010111011110111000001101001110101001011121111211222112221122121211212122222221122212121212111222121121211211121111111111111111111111111", "positions_angstrom": [[1.506, 4.443, 10.964], [0.032, 6.301, 12.89], [1.437, 4.145, 13.461], [1.158, 9.436, 7.182], [10.282, 9.322, 7.988], [6.819, 5.947, 12.362], [3.279, 0.432, 12.558], [3.871, 9.848, 6.496], [0.867, 3.467, 12.067], [7.702, 5.45, 6.448], [3.771, 0.245, 9.366], [4.121, 6.812, 10.798], [0.991, 6.96, 10.122], [9.424, 7.472, 12.956], [4.352, 8.547, 12.745], [9.774, 3.53, 12.129], [6.388, 6.367, 6.248], [1.418, 9.38, 11.615], [8.786, 3.986, 8.841], [4.925, 8.612, 6.326], [10.193, 4.727, 9.179], [4.45, 1.598, 8.818], [5.206, 7.167, 7.009], [7.766, 1.875, 12.299], [5.641, 7.363, 8.574], [8.546, 9.056, 5.408], [4.096, 6.982, 12.429], [4.771, 2.083, 7.304], [7.656, 3.997, 5.713], [1.101, 5.355, 9.685], [1.164, 9.407, 5.57], [3.706, 4.853, 7.904], [9.131, 0.048, 5.811], [4.842, 4.948, 9.092], [3.899, 6.18, 6.969], [8.064, 3.445, 10.174], [9.299, 10.493, 7.441], [8.223, 3.329, 11.777], [1.387, 6.193, 18.102], [5.351, 6.128, 13.013], [9.624, 7.906, 7.528], [0.446, 8.408, 10.707], [2.705, 6.469, 13.07], [7.176, 0.941, 13.457], [4.681, 10.056, 10.543], [0.422, 7.996, 5.162], [2.368, 0.67, 10.041], [6.656, 6.211, 10.753], [5.338, 6.338, 9.803], [3.931, 3.467, 7.073], [6.352, 2.299, 7.172], [4.395, 0.877, 6.261], [0.125, 0.099, 5.105], [2.744, 9.601, 5.311], [9.66, 4.947, 16.852], [1.951, 0.448, 11.586], [9.46, 7.758, 5.892], [9.577, 8.225, 11.548], [7.792, 2.586, 6.519], [8.871, 6.288, 5.672], [7.335, 4.428, 12.546], [5.922, 0.154, 12.85], [7.916, 6.933, 13.051], [8.246, 1.367, 5.529], [4.6, 10.026, 12.178], [8.867, 2.793, 7.73], [1.309, 1.914, 11.963], [2.251, 5.004, 8.603], [7.91, 5.144, 8.053], [1.365, 5.792, 13.685], [3.472, 9.816, 8.084], [0.011, 9.417, 9.542], [7.512, 9.286, 19.418], [1.794, 10.317, 16.192], [1.522, 9.324, 24.893], [5.675, 5.741, 20.915], [9.781, 10.425, 15.94], [3.687, 5.598, 17.12], [8.713, 7.528, 19.303], [6.764, 5.826, 24.895], [3.621, 9.289, 21.217], [8.568, 0.55, 19.273], [1.836, 7.574, 23.076], [9.579, 9.329, 24.843], [9.576, 5.833, 24.85], [6.034, 0.246, 19.54], [3.161, 2.306, 21.228], [5.617, 0.576, 24.464], [4.366, 4.084, 22.882], [8.208, 5.83, 23.373], [8.398, 2.49, 21.023], [4.308, 7.394, 20.785], [4.366, 0.577, 22.878], [7.092, 4.078, 23.08], [4.425, 3.823, 17.533], [7.091, 0.578, 23.079], [3.226, 5.779, 21.308], [4.322, 5.836, 24.841], [8.418, 5.825, 21.295], [5.914, 1.905, 17.253], [5.62, 4.078, 24.467], [9.934, 0.48, 20.764], [7.09, 7.578, 23.082], [7.129, 2.098, 19.386], [1.84, 0.576, 23.075], [9.619, 0.578, 22.889], [9.578, 2.328, 24.844], [6.765, 9.328, 24.895], [1.837, 4.08, 23.07], [2.954, 9.326, 23.359], [4.323, 9.329, 24.832], [7.152, 6.045, 19.603], [0.047, 6.856, 16.702], [0.374, 0.576, 24.47], [9.618, 4.08, 22.89], [5.616, 7.577, 24.468], [2.839, 2.646, 17.213], [0.374, 4.077, 24.471], [3.225, 0.711, 19.13], [0.372, 7.575, 24.474], [8.432, 9.349, 21.284], [1.521, 5.823, 24.894], [6.113, 7.938, 19.949], [1.521, 2.33, 24.887], [0.246, 3.569, 18.656], [3.296, 3.894, 19.263], [4.37, 0.66, 20.739], [2.957, 5.828, 23.362], [8.206, 9.328, 23.372], [4.324, 2.329, 24.832], [9.967, 4.107, 20.805], [6.765, 2.328, 24.891], [6.784, 6.449, 17.622], [2.562, 7.767, 16.623], [8.209, 2.328, 23.37], [2.017, 2.272, 19.097], [2.956, 2.329, 23.357], [5.974, 4.044, 18.977], [0.539, 2.204, 20.693], [9.619, 7.575, 22.889], [0.462, 5.796, 20.792], [4.547, 4.058, 20.806], [9.995, 7.522, 20.852], [4.366, 7.576, 22.88], [5.691, 2.333, 20.839], [7.158, 7.596, 16.628], [7.184, 8.95, 17.449], [9.761, 10.092, 14.405], [0.559, 10.191, 17.036], [8.625, 7.33, 16.19], [5.63, 1.971, 15.735], [8.728, 4.672, 19.178], [9.419, 3.939, 17.95], [8.481, 2.786, 17.691], [0.524, 0.748, 18.128], [2.782, 6.723, 17.684], [0.188, 8.79, 17.504], [6.14, 7.785, 15.558], [0.448, 9.295, 20.645], [6.907, 1.824, 14.815], [0.286, 0.372, 13.692], [2.328, 1.925, 14.845], [5.026, 3.374, 15.528], [1.042, 6.132, 15.191], [4.384, 9.551, 17.112], [9.887, 8.532, 14.169], [4.68, 0.878, 15.294], [8.301, 10.349, 13.924], [3.524, 7.342, 18.889]]}, "structure_after_r2SCAN": {"cell_angstrom": [10.5, 10.5, 30.0], "elements": "O O O O Si Si O Si Si Si Si O O Si O O O O Si O O O Si O O O Si Si O Si Si Si Si O O O O Si O O O Si O Si O O O O Si O O O O O O Si Si O Si O O O O O Si O O O O Si O O Hf O O O O O O O O O O O O O O Hf O Hf O Hf O O Hf O O O O O Hf Hf O Hf O O O O O Hf O Hf Hf Hf O Hf O Hf O Hf O O O O O O Hf Hf Hf O Hf O O O Hf Hf Hf O O O O Hf Hf O O P O P P O P O P O O P O O O O O Ba O O Ba O O O O", "tags": "1110011010111111010010010010010001010111011110111000001101001110101001011121111211222112221122121211212122222221122212121212111222121121211211121111111111111111111111111", "positions_angstrom": [[1.506, 4.27, 10.944], [0.092, 6.111, 12.962], [1.501, 3.952, 13.48], [1.158, 9.436, 7.182], [10.282, 9.322, 7.988], [6.799, 5.743, 12.332], [3.326, 0.332, 12.524], [3.871, 9.848, 6.496], [0.883, 3.326, 12.098], [7.702, 5.45, 6.448], [3.774, 0.235, 9.364], [4.105, 6.712, 10.806], [1.025, 6.867, 10.172], [9.441, 7.235, 12.976], [4.334, 8.415, 12.732], [9.788, 3.454, 12.144], [6.388, 6.367, 6.248], [1.445, 9.301, 11.591], [8.786, 3.986, 8.841], [4.925, 8.612, 6.326], [10.193, 4.711, 9.18], [4.45, 1.598, 8.818], [5.206, 7.167, 7.009], [7.922, 1.658, 12.263], [5.641, 7.363, 8.574], [8.546, 9.056, 5.408], [4.082, 6.838, 12.448], [4.771, 2.083, 7.304], [7.656, 3.997, 5.713], [1.115, 5.272, 9.722], [1.164, 9.407, 5.57], [3.706, 4.853, 7.904], [9.131, 0.048, 5.811], [4.863, 4.928, 9.058], [3.899, 6.18, 6.969], [8.108, 3.359, 10.16], [9.299, 10.493, 7.441], [8.257, 3.162, 11.764], [1.49, 5.548, 18.181], [5.342, 5.969, 12.982], [9.624, 7.906, 7.528], [0.456, 8.316, 10.724], [2.717, 6.322, 13.158], [7.23, 0.716, 13.365], [4.647, 9.95, 10.496], [0.422, 7.996, 5.162], [2.37, 0.66, 10.038], [6.65, 6.107, 10.735], [5.339, 6.307, 9.797], [3.931, 3.467, 7.073], [6.352, 2.299, 7.172], [4.395, 0.877, 6.261], [0.125, 0.099, 5.105], [2.744, 9.601, 5.311], [9.823, 3.943, 17.006], [1.981, 0.357, 11.576], [9.46, 7.758, 5.892], [9.63, 8.066, 11.609], [7.792, 2.586, 6.519], [8.871, 6.288, 5.672], [7.259, 4.199, 12.485], [6.048, -0.091, 12.647], [7.944, 6.671, 13.001], [8.246, 1.367, 5.529], [4.616, 9.881, 12.137], [8.867, 2.793, 7.73], [1.246, 1.743, 12.035], [2.251, 5.004, 8.603], [7.91, 5.144, 8.053], [1.402, 5.584, 13.784], [3.472, 9.816, 8.084], [-0.013, 9.317, 9.554], [7.694, 8.267, 19.53], [1.817, 9.582, 16.11], [1.733, 8.265, 25.049], [5.879, 4.7, 21.074], [9.809, 9.934, 16.094], [3.663, 4.653, 17.263], [8.968, 6.493, 19.32], [6.975, 4.767, 25.052], [3.831, 8.255, 21.376], [8.768, -0.477, 19.461], [2.047, 6.515, 23.232], [9.79, 8.27, 24.999], [9.787, 4.774, 25.006], [6.235, -0.724, 19.617], [3.355, 1.244, 21.372], [5.828, -0.483, 24.62], [4.578, 3.024, 23.039], [8.42, 4.77, 23.53], [8.589, 1.464, 21.219], [4.517, 6.36, 20.942], [4.577, -0.483, 23.034], [7.303, 3.019, 23.236], [4.498, 2.909, 17.694], [7.302, -0.482, 23.236], [3.441, 4.731, 21.466], [4.533, 4.777, 24.997], [8.615, 4.827, 21.423], [5.883, 1.274, 17.026], [5.832, 3.019, 24.624], [10.14, -0.591, 20.935], [7.302, 6.519, 23.238], [7.35, 1.114, 19.641], [2.051, -0.483, 23.232], [9.83, -0.481, 23.046], [9.789, 1.268, 25.001], [6.976, 8.269, 25.052], [2.048, 3.021, 23.226], [3.165, 8.266, 23.516], [4.534, 8.27, 24.989], [7.317, 5.009, 19.742], [-0.053, 5.994, 16.928], [0.585, -0.483, 24.627], [9.829, 3.021, 23.047], [5.827, 6.518, 24.624], [2.96, 1.657, 17.391], [0.586, 3.018, 24.627], [3.436, -0.308, 19.263], [0.583, 6.516, 24.63], [8.639, 8.26, 21.407], [1.732, 4.764, 25.05], [6.361, 6.909, 20.155], [1.732, 1.271, 25.043], [0.42, 2.56, 18.791], [3.446, 2.886, 19.437], [4.57, -0.387, 20.876], [3.168, 4.768, 23.518], [8.418, 8.269, 23.528], [4.535, 1.269, 24.988], [10.169, 3.08, 20.964], [6.976, 1.268, 25.048], [6.851, 5.426, 17.77], [2.996, 7.027, 16.823], [8.42, 1.268, 23.526], [2.2, 1.231, 19.269], [3.167, 1.27, 23.514], [6.129, 3.002, 19.151], [0.708, 1.161, 20.844], [9.83, 6.516, 23.046], [0.652, 4.756, 20.926], [4.73, 3.024, 20.965], [10.168, 6.478, 20.982], [4.577, 6.517, 23.036], [5.89, 1.29, 21.043], [7.138, 6.586, 16.758], [7.239, 7.926, 17.592], [9.702, 9.777, 14.537], [0.645, 9.419, 17.026], [8.578, 6.33, 16.224], [5.47, 1.425, 15.551], [8.889, 3.625, 19.337], [9.583, 2.916, 18.101], [8.648, 1.762, 17.841], [0.732, -0.203, 18.263], [2.96, 5.916, 17.817], [0.206, 7.994, 17.342], [6.081, 6.791, 15.741], [0.644, 8.238, 20.762], [6.715, 1.634, 14.604], [0.206, 0.088, 13.822], [2.212, 1.474, 15.002], [4.671, 2.736, 15.514], [1.025, 5.773, 15.317], [4.568, 8.925, 17.038], [9.749, 8.239, 14.246], [4.675, 0.24, 15.059], [8.249, 10.155, 14.093], [3.714, 6.331, 19.1]]}, "run_times": ["melt and quench of 2 cells with the learned potential PET-MAD, 64 runs (169 atoms): 2,009 to 7,471 s each on 4 vCPUs (AMD EPYC, Intel Xeon).", "r²SCAN relaxation, 128 runs (169 atoms): 152 to 1,384 s each on 16 vCPUs (AMD EPYC, Intel Xeon).", "HSE06 single point, 4 runs (169 atoms): 619 to 763 s each on 16 vCPUs (AMD EPYC)."]}